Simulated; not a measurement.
{"fragment": "Ta(NH2)Br", "formula": "TaH2NBr", "face": "ε-TaN(10-11)", "about": "Part of a network of reactions for the thermal atomic layer deposition of TaN on itself. The slab was cut from the crystal at rev-vdW-DF2's lattice (a = 5.210, c = 2.913 Å), and is 9.2 Å thick, with its lowest 58% of atoms held and N outermost. In rev-vdW-DF2 it had the lowest surface energy of 12 endings with the film's own formula, of 4 low-index faces that aren't polar, each in its smallest cell. In rev-vdW-DF2's tests of this slab with Cl, CO and an adatom, a finer k-mesh than the energies' moved an energy of adsorption by up to 0.02 eV (0.7%), a wider cell (where the site was the same) by 0.006 eV (0.3%), and more held layers by 0.03 eV (1.1%), where the percentages are of those energies' mean size. Vibrations are taken on a rigid slab, so by the reduced mass the stretch of a bond to one of its N, other than H's, can be a quarter or more too low. The film is taken to be this form of the crystal, though it may grow in another, or be amorphous.", "method": "Plane-wave PAW DFT. rev-vdW-DF2 made the structures and vibrations, from starts that learned potentials proposed, and r²SCAN+rVV10, optB88-vdW and RPBE are single points on those structures. optB88-vdW is close kin to rev-vdW-DF2, so their agreement shows little, and RPBE has no dispersion, so it binds large fragments too weakly. A star marks what is adsorbed. Each fragment is alone in its cell on a clean face, where a film that grows is crowded and rough. Energies are electronic, with no zero-point energy unless they say so. The slab is Ta48N48, with its lowest 56 atoms held, in a cell of 1.12 nm² by 25 Å, with a dipole correction. Its k-mesh is 2×2 shifted for structures and 3×3 shifted for energies, which are extrapolated from a Gaussian smearing of 0.2 eV. Each energy had a search for lower electronic states. rev-vdW-DF2's also tested for a magnet, and the other methods have spin only where it found one. Free molecules and solids were relaxed in rev-vdW-DF2 too, in cells and meshes of their own, and each method has one cutoff for them and the slab. Atoms count as bonded within 1.22 times the sum of their covalent radii plus 0.1 Å, and hollows of different stacking aren't told apart. Wavenumbers are with the slab held still, so by the reduced mass the stretch of a bond to one of its atoms is too low, by up to about half where that atom is much the lighter.", "search": "The learned potential PET-MAD relaxed 112 starts, which were made by docking it at random sites. It then tried 64 changes to the lowest. Another learned potential relaxed 144 more starts. DFT relaxed 5 of the proposed structures.", "known_errors": ["Against 9 binding energies of H, O and small molecules on Ru, Rh and Ir, derived from measurements, the mean absolute error was 0.33 eV (29% of the mean size) in rev-vdW-DF2, 0.49 (43%) in r²SCAN+rVV10, 0.33 (29%) in optB88-vdW and 0.29 (25%) in RPBE. In rev-vdW-DF2, all of them were too strong. RPBE's error is mostly that of NH₃ and two alkanes, which it binds too weakly or not at all. In rev-vdW-DF2, 7 differences between them of over 0.2 eV (0.61 on average) were 25% off, and 100% had the right sign. So rev-vdW-DF2 missed our pass mark (0.2 eV and 25%, with differences under 50% off and 85% right in sign). Trends between faces are barely tested. No measured case had a halogen, a precursor or a large ligand, or was on Mo or a compound.", "In all 26 whole reactions that were checked against tabulated enthalpies (of metal halides, carbonyls and RuO₄), all four methods put the way from the gaseous precursor to the film too far uphill, by a mean 1.6 to 1.9 eV a molecule (47% to 57% of the mean size). Their spread doesn't show this error, and how it's shared among the steps is unknown.", "A random 75 early fragments were searched again, about three times as hard and from another seed. In rev-vdW-DF2 that found a state over 0.1 eV lower (3% of a mean formation energy) in 6 of them, by at most 0.8 eV. The larger ones among them had had about 50 to 65 starts on PET-MAD, where later ones have 112."], "first_starts_that_became_something_else_on_PET-MAD": {"Ta(NH2)* + Br*": 4, "TaH(NH)Br*": 1}, "formation_energy_eV": {"reaction": "Ta(solid) + HBr(g) + NH3(g) → Ta(NH2)Br* + H2(g)", "rev-vdW-DF2": -3.31, "r²SCAN+rVV10": -3.54, "optB88-vdW": -3.47, "RPBE": -2.52, "range": "1.02 eV, 32% of their mean size (0.23 eV without RPBE)", "signs": "agree"}, "in_rev-vdW-DF2": {"bonded": "Ta to 2 N and 4 Ta; N to 1 Ta", "bonds_to_the_slab_Å": {"Ta1–N(s)": [1.98, 2.11], "Ta1–Ta(s)": [2.79, 3.08, 3.15, 3.41], "N3–Ta(s)": [2.16]}, "own_bonds_Å": {"Ta1–Br2": 2.48, "Ta1–N3": 2.16, "N3–H4": 1.03, "N3–H5": 1.02}, "bader_charge_e": 0.47, "bader_charges_e": {"Ta1": 1.61, "Br2": -0.58, "N3": -1.3, "H4": 0.37, "H5": 0.37}, "work_function_eV": {"clean": 4.28, "with_it": 4.42}, "d_band_centre_of_the_bonded_atoms_when_clean_eV": 0.95, "largest_move_of_a_slab_atom_Å": 0.16, "wavenumbers_cm-1": "24 43 87 125 143 166 245 423 490 578 685 745 1483 3325 3415", "poses_and_their_eV_above_it_on_the_structures_mesh": [["Ta to 2 N and 4 Ta; N to 1 Ta", 0.0], ["Ta to 2 N and 4 Ta; N to 1 Ta", 0.14], ["Ta to 1 N and 4 Ta; Br to 1 Ta; N to 1 Ta", 0.25], ["Ta to 2 N and 4 Ta; N to 2 Ta", 0.52]], "structure_Å": "Ta1 0.00 0.00 1.06; Br2 -0.89 0.05 3.38; N3 2.06 0.37 1.60; H4 2.32 1.29 1.97; H5 2.44 -0.34 2.24; Ta(s) -1.49 0.17 -1.29; Ta(s) 0.47 2.77 -0.87; Ta(s) 0.51 -2.46 -0.85; N(s) 0.58 0.72 -0.84; Ta(s) 2.68 0.10 -0.45; N(s) -1.03 -1.41 0.14"}, "run_times": ["a search for a fragment's poses with the learned potential PET-MAD (101 atoms): 522 s on 16 vCPUs (AMD EPYC).", "relaxations with a learned potential, and not DFT (101 atoms): 22 s on one shared H100.", "rev-vdW-DF2 relaxation of a slab, 6 runs (96 to 101 atoms): 72 to 314 s each on 16 vCPUs (AMD EPYC, Intel Xeon).", "rev-vdW-DF2 single point on a slab, with a search for lower electronic states, 3 runs (96 to 101 atoms): 51 to 1,141 s each on 16 vCPUs (Intel Xeon).", "r²SCAN+rVV10 single point on a slab, with a search for lower electronic states, 2 runs (96 to 101 atoms): 514 to 641 s each on 16 vCPUs (Intel Xeon).", "optB88-vdW single point on a slab, with a search for lower electronic states, 2 runs (96 to 101 atoms): 78 to 372 s each on 16 vCPUs (AMD EPYC, Intel Xeon).", "RPBE single point on a slab, with a search for lower electronic states, 2 runs (96 to 101 atoms): 148 to 153 s each on 16 vCPUs (Intel Xeon).", "rev-vdW-DF2 force constants of an adsorbate by finite differences in the DFT code (101 atoms): 1,692 s on 16 vCPUs (Intel Xeon)."]}